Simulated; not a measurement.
{"formula": "MoSe2", "space_group": "P6_3/mmc", "property": "point defect", "of": {"defect": "interstitial Se"}, "method": {"name": "r²SCAN+rVV10 supercell at one k-point, searched from several starting structures in PBEsol, corrected for its size, and set against HSE06's band edges", "program": "VASP 6.6.1, with our DFT code for the band edges and the permittivity, and pydefect 0.10.1 for the correction", "known_error": "This sort of defect wasn't checked systematically, but donors' levels deeper than 0.1 eV were 0.4 eV from measured ones on average, and anion vacancies' 0.6 eV; formation energies were 0.5 eV off for Schottky and Frenkel pairs, nearly all in halides, and a like calculation of neutral oxygen vacancies was 0.8 eV off."}, "notes": ["Charges from 0 to −2 were calculated, in a supercell of 54 atoms whose images lie 9.9 Å apart. There, at one mean-value k-point, away from Γ, VASP relaxed eleven defect structures with PBEsol, and then, with r²SCAN+rVV10, the best at each charge that the defect held. A relaxation stops, often at its first step in the second functional, once it is predicted to gain under 4 meV more in the first or 8 meV in the second, and that gain is counted. One that runs out of steps may have up to 50 meV left. The size correction (after Kumagai and Oba) uses a static permittivity of 6.5 to 16.3 by axis.", "Only the nearest neighbours are listed, so longer bonds may be left out.", "The remaining notes are on the crystal's structure and ground state.", "A real form can lie above another if it is made at high pressure or temperature. DFT can also misrank two forms, as r²SCAN puts rutile above anatase, and hcp Co above bcc."], "caution": "Some of these results are doubtful; see the notes after them.", "values": {"stable_charges": null, "transition_levels": null, "formation_energy_with_fermi_level_at_valence_band_top_eV": null, "formation_energy_with_fermi_level_in_mid_gap_eV": null}, "structure": {"cell": {"a": 3.309, "c": 13.224}, "sites": [["Mo", "2b", 0, 0, 0.25], ["Se", "4f", "1/3", "2/3", 0.1248]], "relaxed_in": "r²SCAN+rVV10", "starting_structure": "a calculated one from the Materials Project"}, "ground_state": {"method": "r²SCAN+rVV10", "program": "our DFT code", "energy_above_hull_meV_per_atom": 6, "magnetic_order": "none"}, "notes_on_the_results": {"notes": ["The band edges are HSE06's, by our DFT code, 1.5 eV apart. Aligned by the mean electrostatic potential, HSE06's valence-band top lies 0.22 eV below r²SCAN+rVV10's, and its conduction-band bottom 0.20 eV above r²SCAN+rVV10's, whose gap is 1.05 eV with the supercell's settings. Unless it is said below, a deep level stays put while those edges move, so its depth changes by that edge's shift.", "The defect's levels aren't settled, since at a charge of −1 the whole cell rearranged. Started from the same rearrangement, the perfect supercell falls by 0.39 eV in PBEsol, so at the search's rough settings the crystal itself isn't stable.", "The study goes on without counting those runs of the defect, so none of the numbers below is settled. That leaves no calculated state at a charge of −1, though one there may be stable. It may lie far lower, so any formation energy below may be far too high, and any charge beyond those that were calculated is a guess. The states that are counted give no level in the gap.", "At a charge of 0, it has 2 Se at 2.34 Å.", "Formation energy, not settled: 3.09 eV with the Fermi level in mid-gap (3.09 eV at the valence-band top and 3.09 eV at the conduction-band bottom), under the conditions of growth that favour the defect most, with a chemical potential, counted from the element at 0 K, of 0.00 eV for Se, in equilibrium with elemental Se. Under the conditions that favour it least, it costs 1.12 eV more.", "At a charge of 0, −1 and −2 at least one starting structure didn't settle, or rearranged the whole cell, and is left out. No run was made at a positive charge, since the search stops where PBEsol shows no level of the defect's own for more holes, so such a state isn't ruled out.", "The remaining notes are on the crystal's structure and ground state.", "The crystal lies 6 meV per atom above another structure of this formula, one from the Materials Project in space group R3m.", "At its size, the gap in r²SCAN+rVV10 is typically 20 to 40% too narrow, by our tests, and can be under half the real one."]}, "run_times": {"this_property": ["Our DFT code, r²SCAN single point, 2 runs (6 atoms): 4 s (98 k-points) and 5 s (363 k-points) on 4 vCPUs (Intel Xeon).", "Our DFT code, r²SCAN single point with band energies, 4 runs (6 atoms): from 3 s (98 k-points, bands at 22 k-points) to 7 s (98 k-points, bands at 70 k-points) on 4 vCPUs, summing to 19 s.", "Our DFT code, HSE06 single point with band energies (6 atoms, 128 k-points, bands at 3 k-points): 32 s on 16 vCPUs (AMD EPYC).", "Our DFT code, r²SCAN DFPT Γ-point phonons, permittivity and Born charges with their ground state (6 atoms, 128 k-points, 128-point k-mesh for the density and further k-points of its own for the field's response): 53 s on 4 vCPUs (AMD EPYC).", "pydefect, finite-size charge corrections, 6 runs: 2 to 3 s each on 4 vCPUs, summing to 13 s.", "Its runs, timed or not, include those on the perfect crystal, and any on an element, but not those behind its hull of competing phases."]}}